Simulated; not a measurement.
{"formula": "BaInGaF6", "space_group": "P3m1", "property": "point defect", "of": {"defect": "F vacancy", "site": ["F", "3d", 0.5093, 0.4907, 0.9032]}, "method": {"name": "r²SCAN supercell at one k-point, searched from several starting structures in PBEsol, corrected for its size, and set against HSE06's band edges", "program": "VASP 6.6.1, with our DFT code for the band edges and the permittivity, and pydefect 0.10.1 for the correction", "known_error": "Seven anion vacancies' levels were 0.6 eV from measured ones on average, and localised holes were up to 0.8 eV too deep; formation energies were 0.5 eV off for Schottky and Frenkel pairs, nearly all in halides, and a like calculation of neutral oxygen vacancies was 0.8 eV off."}, "notes": ["The remaining notes are on the crystal's structure and ground state.", "The gap of a halide in r²SCAN is typically 25 to 35% too narrow, by our tests."], "caution": "Some of these results are doubtful; see the notes after them.", "values": {"host_band_gap_eV": 4.81, "stable_charges": [1, 0, -1], "transition_levels": [{"charges": "+1/0", "above_valence_band_eV": null, "below_conduction_band_eV": null}, {"charges": "0/-1", "above_valence_band_eV": 2.54, "below_conduction_band_eV": 2.27, "kind": "hole localised at the defect"}], "formation_energy_with_fermi_level_at_valence_band_top_eV": {"+1": -0.79, "0": 1.48, "-1": 4.02}, "formation_energy_with_fermi_level_in_mid_gap_eV": 1.48, "growth_for_these_energies": {"favours_the_defect": "most", "chemical_potentials_from_elements_at_0_K_eV": {"F": -3.75}, "in_equilibrium_with": ["the phases into which the crystal would decompose, in its place", "elemental In", "solid InF₂ from Alexandria"]}, "unpaired_electrons": {"+1": 0, "0": 1, "-1": 0}}, "structure": {"cell": {"a": 5.736, "c": 4.709}, "sites": [["Ba", "1a", 0, 0, 0], ["In", "1b", "1/3", "2/3", 0.4682], ["Ga", "1c", "2/3", "1/3", 0.6732], ["F", "3d", 0.5093, 0.4907, 0.9032], ["F", "3d", 0.8302, 0.1698, 0.4653]], "relaxed_in": "r²SCAN", "starting_structure": "a calculated one from the Alexandria database"}, "ground_state": {"method": "r²SCAN", "program": "our DFT code", "energy_above_hull_meV_per_atom": 43, "magnetic_order": "none"}, "notes_on_the_results": {"notes": ["Charges from +1 to −1 were calculated, in a supercell of 54 atoms whose images lie 9.9 Å apart. There, at one mean-value k-point, away from Γ, VASP relaxed six defect structures with PBEsol, and then, with r²SCAN, the best at each charge that the defect held. A relaxation stops, often at its first step in the second functional, once it is predicted to gain under 4 meV more in the first or 8 meV in the second, and that gain is counted. One that runs out of steps may have up to 50 meV left. The size correction (after Kumagai and Oba) uses a static permittivity of 19 to 29 by axis. Of two sites it is on the one that is lowest at a charge of +1, by 0.13 eV in PBEsol. Its other charges were started only there, and on another site its levels may differ.", "Aligned by the mean electrostatic potential, HSE06's valence-band top lies 0.38 eV below r²SCAN's, and its conduction-band bottom 0.28 eV above r²SCAN's, whose gap is 4.15 eV with the supercell's settings. Unless it is said below, a deep level stays put while those edges move, so its depth changes by that edge's shift.", "The level (+1/0) isn't settled, since if the localised hole comes out too deep, it comes out too near the valence band. The crossing (+1/−1) doesn't depend on that, and lies 2.41 eV above the valence-band top. At the level (0/−1) the hole is localised on and around one Ga (one with 5 F neighbours). Its energy is taken from the orbital that it empties, in the distorted cell with that orbital filled, since r²SCAN would spread it out, and moves with the valence-band top from r²SCAN to HSE06. In our tests holes that spread this far over their neighbours came out 0.2 to 0.3 eV too deep in a cell of the usual size.", "At a charge of +1, its nearest Ga (at first 1.90 Å away) moves about 0.15 Å outwards. At a charge of −1, its nearest Ga (at first 1.90 Å away) moves about 0.5 Å inwards. At a charge of 0 the defect has the localised hole. 39% of its orbital is on one Ga, with 20% on one In and 13% in all on two F nearby. The Ga's 5 bonds to F, of 2.13 to 2.30 Å, shorten by between 0.16 and 0.28 Å. The Ga moves 0.33 Å relative to those neighbours.", "These energies put the crystal 43 meV per atom above its competing phases of other formulas, so it is taken as level with them, which narrows the chemical potentials' range or fixes them.", "The following capture's numbers are only for information, and aren't settled, since the carrier is loosely trapped, and in GaN such a one's emission came out 0.8 eV too low. At a charge of 0 the defect can capture an electron from the conduction-band bottom, which frees 2.27 eV. The atoms then move, by 5.0 amu^½ Å in mass-weighted distance, and give 1.45 eV to phonons, so the emission peaks at 0.82 eV. Of that relaxation, 0.57 eV is the correction for the cell's size, mostly for the ions' polarisation beyond it. The motion and its forces are only those within the cell. By the forces that set off that motion, the phonons' mean energy is 37 meV, and so the Huang–Rhys factor is 39. That makes the band 0.54 eV wide at half its height in the cold, and 0.70 eV at 300 K. The two states' parabolas cross 0.12 eV up, which is the classical barrier to capture without light. Any error in HSE06's gap passes into these energies.", "By this method a hole also traps itself in the perfect crystal, by 1.40 eV, so no more than the rest of its depth binds it to the defect.", "These numbers aren't settled, and are only for information. Counted from the valence-band top, the runs put the level (+1/0) at 2.27 eV.", "F₂ is taken as no richer than at 1000 K and 1 bar, and all else is at 0 K. With the Fermi level less than 0.79 eV above the valence-band top, or less than 0.79 eV below the conduction-band bottom, its energy is below zero, so it would form until it had pushed the Fermi level back.", "The charge 0 is stable by only 0.14 eV, which is within this method's error, so it may not be stable at all. HSE06 often makes so wide a gap too narrow, by a few tenths of an eV or, in the widest, by over 2 eV, so levels may lie further from one edge or both than is given, and one just inside the true gap may be missed. The edges' error also passes into the formation energies of charged states, and of those with a shallow or localised carrier."]}, "run_times": {"this_property": ["Our DFT code, r²SCAN single point (9 atoms, 80 k-points): 8 s on 4 vCPUs (Intel Xeon).", "Our DFT code, HSE06 single point (9 atoms, 48 k-points): 15 s on 16 vCPUs (Intel Xeon).", "Our DFT code, r²SCAN single point with band energies (9 atoms, 150 k-points, bands at 4 k-points): 9 s on 4 vCPUs (Intel Xeon).", "Our DFT code, r²SCAN DFPT Γ-point phonons, permittivity and Born charges with their ground state (9 atoms, 80 k-points, further k-points of its own for the field's response): 34 s on 16 vCPUs (Intel Xeon).", "pydefect, finite-size charge corrections, 9 runs: 2 to 3 s each on 4 vCPUs, summing to 19 s.", "Its runs, timed or not, include those on the perfect crystal, and any on an element, but not those behind its hull of competing phases."]}}